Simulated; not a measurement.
{"formula": "Cu2NiSe3", "space_group": "Cc", "property": "Bader charges", "method": {"name": "r²SCAN, with Bader's analysis of the density", "program": "our DFT code", "known_error": "In our tests on over 100 crystals, our DFT code's and VASP's mean charges of an element differed by 0.01 e in the median, and by about 0.3 e at most, in perchlorates, where our DFT code's match a calculation with all the electrons."}, "notes": ["A Bader charge is not an oxidation state: in a salt it's usually smaller, and in an alloy it also counts how the atoms share the space.", "Our own script averages the atoms' charges, and gives any maximum of the density on a bond between two like atoms of a non-metal or metalloid to those atoms.", "Electrons between the atoms, as in an electride, count as an atom's unless the density has a maximum there.", "The remaining notes are on the crystal's structure and ground state.", "Without a U, r²SCAN can turn an insulating sulfide or selenide with moments into a metal, as r²SCAN did GaV₄S₈ in our tests, though most such metals had no gap in HSE06 either.", "r²SCAN can give a metal moments that are too large, or that the real one lacks, and can choose the wrong order."], "caution": "The crystal's structure or ground state is in some doubt; see the notes after the results.", "values": {"mean_charges_e": {"Cu": 0.49, "Ni": 0.53, "Se": -0.5}, "mean_basin_volumes_Å3": {"Cu": 14.2, "Ni": 13.5, "Se": 25.7}}, "structure": {"cell": {"a": 6.603, "b": 11.523, "c": 6.614, "beta": 108.94}, "sites": [["Cu", "4a", 0, 0.0839, 0], ["Cu", "4a", 0.0016, 0.2506, 0.5018], ["Ni", "4a", -0.0014, 0.4164, 0.0032], ["Se", "4a", 0.1204, 0.4217, 0.3715], ["Se", "4a", 0.1229, 0.2547, 0.8799], ["Se", "4a", 0.1313, 0.0839, 0.3779]], "relaxed_in": "r²SCAN", "starting_structure": "a calculated one from the Alexandria database"}, "ground_state": {"method": "r²SCAN", "program": "our DFT code", "energy_above_hull_meV_per_atom": 55, "magnetic_order": "antiferromagnetic"}, "notes_on_the_results": {"notes": ["The remaining notes are on the crystal's structure and ground state.", "In its magnetic order, a distortion strains the crystal by up to 0.2% and shifts atoms by up to 0.01 Å, which is averaged out in the structure that is given."]}, "run_times": {"this_property": ["Our DFT code, r²SCAN single point with Bader charges (24 atoms, 216 k-points, spin-polarised): 14 min on 16 vCPUs (Intel Xeon)."]}}